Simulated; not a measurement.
{"formula": "OsOF4", "space_group": "P2_1/c", "property": "band gap under pressure", "method": {"name": "r²SCAN+rVV10, from cells of slightly less and more volume with the shape and atoms relaxed, at 0 K", "program": "dft", "known_error": "In our tests of r²SCAN on nine mostly stiff crystals without moments, the gap's dE/d ln V was on average 1.0 eV from the measured one and its dE/dP 7 meV per GPa, though a soft crystal's error per GPa can be many times that."}, "notes": ["Its molecules, chains or layers are only weakly bound to one another, so the modulus, and any slope per GPa, is rough.", "The slopes leave out spin–orbit coupling, which can change them."], "caution": "Some of these results are doubtful; see the notes after them.", "structure": {"cell": {"a": 5.203, "b": 12.421, "c": 5.554, "beta": 117.73}, "sites": [["Os", "4e", 0.0974, 0.145, 0.3198], ["O", "4e", 0.2522, 0.6187, 0.3294], ["F", "4e", 0.025, 0.2104, 0.9498], ["F", "4e", 0.2234, 0.0875, 0.6644], ["F", "4e", 0.2409, 0.0215, 0.234], ["F", "4e", 0.4567, 0.2088, 0.4194]], "relaxed_in": "r²SCAN+rVV10", "starting_structure": "a calculated one from the Materials Project"}, "values": {"gap_slope_with_pressure_meV_per_GPa": -19.3, "gap_slope_with_log_volume_eV": 0.34, "least_direct_gap_slope_with_log_volume_eV": 0.36, "hydrostatic_bulk_modulus_GPa": 17.9}, "ground_state": {"method": "r²SCAN+rVV10", "program": "dft", "energy_above_hull_meV_per_atom": 59, "band_gap_eV": 1.01, "band_gap_with_spin_orbit_eV": 1.03, "magnetic_order": "none"}, "notes_on_the_results": {"notes": ["With 2% less and more volume (steps of 0.02 in ln V), and the shape and atoms relaxed, the pressure changes by +0.39 and −0.32 GPa, which is a bulk modulus of 17.9 GPa. Each 1% of volume changes a by 0.52%, b by 0.27% and c by 0.11%, and the angles too.", "The r²SCAN+rVV10 gap changes by −7 meV when squeezed and by +7 meV when stretched, so dE/d ln V is 0.34 eV and dE/dP is −19.3 meV per GPa.", "The least direct gap changes by −7 meV when squeezed and by +7 meV when stretched, so its dE/d ln V is 0.36 eV and its dE/dP is −20.0 meV per GPa.", "A slope of under 1 eV in the volume is within the method's error, so even its sign is unsure.", "The remaining notes are on the crystal's structure and ground state.", "The crystal lies 59 meV per atom above another structure of this formula, one built by analogy with a form of WOF₄, in space group C2/m.", "At its size, the gap in r²SCAN+rVV10 is typically 20 to 40% too narrow, by our tests, and can be under half the real one."]}, "run_times": {"this_property": ["r²SCAN+rVV10 relaxation in a fixed cell, 9 runs (24 atoms, 147 k-points): from 17 s (1 step) to 53 s (8 steps) on 16 vCPUs, summing to 4.9 min.", "r²SCAN+rVV10 single point with band energies, 3 runs (24 atoms, 30 k-points, bands at 44 k-points): 10 s each on 16 vCPUs (AMD EPYC), summing to 30 s.", "Together these used 86 vCPU-minutes."]}}